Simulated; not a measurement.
{"material": "amorphous SiO₂/largely crystalline HfO₂ with an oxide layer of 75% Sc and 25% Be", "family": "dipole layers between amorphous silica and largely crystalline hafnia", "design": {"dopant": "Be", "codopant": "Sc", "share": 75}, "added_cations_1e14_per_cm2": {"Be": 1.81, "Sc": 5.44}, "method": "Learned potentials made this structure. NEP89 quenched the two films, and PET-MAD relaxed them, and then, with every mass set to 25 u, melted the middle of the stack at 5000 K, held it at 3200 K for 4.5 ps, cooled it to 1400 K in 9 ps and then to 100 K, and relaxed it. r²SCAN at 500 eV (PAW, Γ point, dipole correction) then relaxed it for up to 12 steps, towards 0.12 eV/Å. Atoms tagged 0 stayed where the potentials put them, and those tagged 2 moved as one body. The undoped stacks' and crystalline oxides' values were calculated beforehand in the DFT code, with the same PAW files. A threshold shift is the vacuum step of a blank, which is the same stack with a layer of HfO₂, less this stack's.", "check_against_measurements": "This method missed its check: for six elements, differences between mean shifts were 0.32 V off, where 0.25 was allowed and predicting no change gives 0.44. That supports a large change's direction, and not its size. The other quantities are unchecked. No measured shift was compared for Be. Measured with Sc alone, in other stacks: −0.05 V for a whole film of its oxide, with fixed charge taken out (Adachi et al., ECS Transactions 11(4), 157, 2007).", "limits": "There is no silicon channel, gate metal or fixed charge, and the layer was put at the interface by hand. The potentials have no explicit long-range electrostatics. PET-MAD's energies favour large dipoles more than r²SCAN's do, so it probably exaggerates differences between layers. The slab's free faces can set its gap. The melt's height is fixed by an assumed volume for each oxide, which the added thickness mostly repeats.", "note": "This is one small glass. Its step scatters from glass to glass by 0.6 to 1.2 V, depending on the layer, so only the mean of many is a prediction. A state's shares are as the DFT code divides it among the atoms, and another division would give other shares.", "zero_of_the_shifts": "The blank only adds HfO₂ to HfO₂, which should shift nothing, yet its vacuum step lies 0.26 ± 0.05 V from that of the stack with no layer, for an unknown cause. So the zero of these shifts is unsure by about that much, and those from the blank were mostly more negative than the measured ones. This layer's mean shift is negative from the blank and positive from the stack with no layer, so the calculation doesn't show which way it moves a threshold.", "threshold_shift_of_all_cells_V": {"mean": -0.103, "standard_error": 0.061, "cells": 128, "mean_from_the_stack_with_no_layer": 0.162}, "r2SCAN": {"vacuum_step_hafnia_less_silica_eV": -1.837, "slab_gap_eV": 4.011, "highest_filled_state_shares": {"O": 0.94, "Si": 0.03, "Hf": 0.0, "Sc": 0.02, "Be": 0.02}, "lowest_empty_state_shares": {"O": 0.39, "Si": 0.0, "Hf": 0.59, "Sc": 0.02, "Be": 0.0}, "threshold_shift_V": 0.542, "largest_force_left_eV_per_angstrom": 0.076, "dopants": {"Be": {"effective_coordination_number": 2.97, "oxygen_bond_angstrom": 1.53, "share_of_its_oxygens_on_Si": 0.6, "share_of_its_oxygens_on_Hf": 0.4}, "Sc": {"effective_coordination_number": 5.13, "oxygen_bond_angstrom": 2.086, "share_of_its_oxygens_on_Si": 0.39, "share_of_its_oxygens_on_Hf": 0.57}}, "Si_O_Si_bridges": 43, "oxygens_on_one_Si": 10, "O_O_bonds": 0}, "structure_from_the_learned_potentials": {"cell_angstrom": [10.5, 10.5, 28.0], "elements": "O O Si O O O O Si O O O Si O O O Si O Si Si O O O O O O O Si O Si Si O O O Si O O Si O Si O Si O O O O Si O O Si O Si O O O O Si O O Si O O Si Si O O Si Si O Si Si O O O O Hf O O O O O O O O O Hf Hf O Hf Hf O O Hf O Hf O O O Hf O Hf Hf O O O O O O Hf Hf O O O Hf Hf O O Hf O Hf O O Hf O O O Hf O O O O Hf Hf O Hf O O O Hf O O O O Hf Hf O O Sc O Be O Sc Sc O O Sc O O O Be Sc O O Sc", "tags": "1000100110000110010010110010011010101111100110011111001110000100111100112212111222122212111221121121212122212211121212112222122111122211211121211111111111111111111", "positions_angstrom": [[6.496, 9.281, 9.661], [10.329, 9.98, 5.273], [3.38, 1.358, 5.976], [6.757, 5.049, 8.17], [0.592, 9.109, 9.869], [6.169, 8.656, 5.473], [4.841, 9.188, 7.655], [1.28, 7.902, 13.985], [4.082, 8.902, 10.113], [3.032, 5.545, 5.048], [8.821, 7.913, 5.349], [7.364, 7.682, 6.016], [7.902, 3.769, 6.201], [8.086, 7.255, 10.034], [2.824, 2.451, 10.078], [0.332, 0.782, 6.092], [10.494, 8.426, 7.382], [3.967, 2.139, 9.042], [10.331, 9.633, 8.471], [9.469, 2.91, 8.197], [8.964, 4.758, 10.081], [4.723, 3.605, 8.797], [4.543, 6.237, 9.424], [4.928, 0.862, 9.462], [10.488, 4.592, 6.493], [1.016, 7.548, 5.082], [10.045, 3.695, 9.516], [3.54, 8.05, 5.71], [9.413, 3.357, 6.637], [3.962, 7.335, 10.524], [10.324, 4.411, 12.798], [0.295, 0.471, 7.695], [10.335, 2.707, 10.77], [10.304, 8.426, 5.751], [2.363, 7.258, 10.58], [1.853, 0.997, 5.656], [1.036, 8.047, 11.038], [4.67, 7.052, 11.965], [6.638, 10.198, 13.304], [6.166, 3.388, 13.204], [10.173, 2.821, 12.421], [9.912, 2.078, 5.769], [6.963, 6.157, 5.713], [6.584, 0.832, 12.09], [0.805, 4.571, 8.947], [3.625, 4.202, 5.814], [1.872, 6.428, 7.214], [8.644, 2.427, 12.831], [7.728, 8.489, 9.057], [0.097, 6.727, 11.402], [5.532, 4.946, 9.244], [5.646, 10.254, 16.9], [3.558, 1.579, 7.583], [3.666, 2.724, 5.125], [6.884, 0.991, 14.397], [5.051, 9.777, 9.174], [2.595, 8.259, 14.933], [4.324, 0.111, 5.509], [2.386, 6.914, 5.73], [5.187, 4.408, 6.182], [7.48, 7.823, 7.616], [8.002, 5.821, 10.761], [4.714, 9.126, 6.054], [2.556, 3.998, 7.038], [1.264, 8.735, 12.539], [0.909, 5.505, 12.247], [7.095, 2.066, 13.094], [0.788, 1.883, 13.137], [6.7, 4.818, 6.559], [1.29, 4.928, 7.449], [7.977, 6.03, 12.368], [8.802, 9.688, 8.925], [6.424, 5.724, 22.888], [1.174, 8.478, 21.127], [1.099, 6.13, 18.769], [1.166, 5.75, 20.936], [1.186, 7.514, 17.194], [10.294, 2.252, 15.872], [4.333, 2.417, 18.332], [4.678, 8.48, 21.115], [4.677, 0.505, 20.93], [6.425, 0.474, 22.883], [4.648, 7.77, 17.094], [2.922, 5.725, 22.881], [9.927, 9.598, 21.425], [8.173, 1.761, 22.52], [2.859, 4.751, 19.285], [8.173, 7.01, 22.517], [10.066, 3.289, 17.478], [6.595, 7.014, 18.645], [0.753, 10.08, 16.939], [4.674, 1.762, 22.514], [4.673, 3.228, 21.125], [2.937, 3.641, 17.555], [6.33, 4.564, 19.27], [9.924, 8.162, 22.952], [9.578, 6.999, 18.336], [8.208, 0.441, 18.872], [6.422, 8.165, 22.939], [4.647, 6.199, 18.78], [4.674, 7.015, 22.509], [2.925, 0.908, 14.222], [6.422, 2.915, 22.949], [6.324, 6.904, 14.163], [1.17, 3.226, 21.124], [9.921, 5.721, 22.888], [8.18, 8.475, 21.127], [6.621, 8.569, 17.308], [9.919, 4.344, 21.417], [9.921, 2.913, 22.945], [2.91, 7.244, 18.888], [9.936, 4.626, 19.318], [8.143, 5.629, 18.834], [2.921, 4.346, 21.417], [9.971, 9.732, 19.346], [2.928, 8.164, 22.938], [9.862, 8.407, 16.804], [9.928, 0.472, 22.896], [6.085, 3.316, 17.5], [9.745, 1.763, 18.751], [2.922, 2.914, 22.944], [2.927, 9.597, 21.413], [8.18, 0.499, 20.939], [4.675, 5.75, 20.932], [2.842, 9.945, 19.094], [1.172, 1.761, 22.516], [2.929, 0.473, 22.881], [5.259, 9.549, 13.91], [3.2, 0.172, 16.62], [6.477, 9.693, 19.254], [1.595, 1.327, 15.692], [6.424, 4.346, 21.419], [8.171, 3.221, 21.125], [1.171, 7.012, 22.516], [5.297, 2.594, 15.786], [4.608, 4.876, 17.266], [8.172, 5.749, 20.935], [1.008, 0.443, 18.823], [8.132, 4.153, 17.356], [1.57, 2.115, 17.83], [1.17, 0.503, 20.935], [8.372, 9.767, 17.287], [6.431, 9.597, 21.414], [2.822, 8.688, 17.2], [6.777, 1.743, 18.467], [2.594, 3.112, 15.634], [5.979, 5.436, 12.774], [8.039, 7.646, 16.083], [2.706, 3.396, 11.276], [1.458, 6.337, 13.562], [4.131, 3.514, 14.264], [4.443, 7.49, 13.989], [1.083, 4.717, 17.344], [10.336, 8.091, 14.774], [4.758, 0.596, 15.317], [3.294, 2.831, 12.599], [6.449, 5.074, 10.644], [2.02, 4.734, 11.439], [2.338, 1.741, 13.061], [8.206, 7.442, 13.978], [4.333, 5.401, 14.003], [7.826, 9.152, 13.191], [4.844, 0.527, 18.67]]}, "structure_after_r2SCAN": {"cell_angstrom": [10.5, 10.5, 28.0], "elements": "O O Si O O O O Si O O O Si O O O Si O Si Si O O O O O O O Si O Si Si O O O Si O O Si O Si O Si O O O O Si O O Si O Si O O O O Si O O Si O O Si Si O O Si Si O Si Si O O O O Hf O O O O O O O O O Hf Hf O Hf Hf O O Hf O Hf O O O Hf O Hf Hf O O O O O O Hf Hf O O O Hf Hf O O Hf O Hf O O Hf O O O Hf O O O O Hf Hf O Hf O O O Hf O O O O Hf Hf O O Sc O Be O Sc Sc O O Sc O O O Be Sc O O Sc", "tags": "1000100110000110010010110010011010101111100110011111001110000100111100112212111222122212111221121121212122212211121212112222122111122211211121211111111111111111111", "positions_angstrom": [[6.456, 9.257, 9.669], [10.329, 9.98, 5.273], [3.38, 1.358, 5.976], [6.757, 5.049, 8.17], [0.577, 9.073, 9.839], [6.169, 8.656, 5.473], [4.841, 9.188, 7.655], [1.101, 7.865, 13.869], [3.997, 8.917, 10.048], [3.032, 5.545, 5.048], [8.821, 7.913, 5.349], [7.364, 7.682, 6.016], [7.902, 3.769, 6.201], [8.09, 7.264, 10.024], [2.711, 2.466, 9.932], [0.332, 0.782, 6.092], [10.494, 8.426, 7.382], [3.95, 2.147, 9.021], [10.331, 9.633, 8.471], [9.469, 2.91, 8.197], [8.919, 4.734, 10.069], [4.723, 3.605, 8.797], [4.528, 6.266, 9.287], [4.898, 0.871, 9.468], [10.488, 4.592, 6.493], [1.016, 7.548, 5.082], [10.03, 3.71, 9.493], [3.54, 8.05, 5.71], [9.413, 3.357, 6.637], [3.913, 7.334, 10.393], [10.243, 4.337, 12.771], [0.295, 0.471, 7.695], [10.324, 2.693, 10.72], [10.304, 8.426, 5.751], [2.32, 7.173, 10.447], [1.853, 0.997, 5.656], [0.998, 7.946, 10.936], [4.629, 7.047, 11.818], [6.496, 10.199, 13.057], [6.011, 3.392, 12.982], [10.041, 2.773, 12.345], [9.912, 2.078, 5.769], [6.963, 6.157, 5.713], [6.48, 0.841, 11.848], [0.788, 4.601, 8.952], [3.625, 4.202, 5.814], [1.872, 6.428, 7.214], [8.493, 2.421, 12.665], [7.713, 8.501, 9.052], [0.072, 6.619, 11.31], [5.508, 4.964, 9.199], [5.325, 10.133, 16.475], [3.558, 1.579, 7.583], [3.666, 2.724, 5.125], [6.704, 0.98, 14.161], [5.023, 9.788, 9.165], [2.422, 8.248, 14.778], [4.324, 0.111, 5.509], [2.386, 6.914, 5.73], [5.187, 4.408, 6.182], [7.48, 7.823, 7.616], [7.968, 5.824, 10.722], [4.714, 9.126, 6.054], [2.556, 3.998, 7.038], [1.191, 8.65, 12.42], [0.832, 5.427, 12.228], [6.935, 2.064, 12.883], [0.623, 1.77, 13.046], [6.7, 4.818, 6.559], [1.29, 4.928, 7.449], [7.924, 6.016, 12.331], [8.792, 9.696, 8.919], [6.095, 5.655, 22.445], [0.844, 8.409, 20.684], [0.83, 6.075, 18.381], [0.836, 5.681, 20.493], [0.92, 7.556, 16.932], [9.963, 2.238, 15.459], [4.02, 2.412, 17.945], [4.348, 8.411, 20.672], [4.347, 0.436, 20.487], [6.095, 0.405, 22.44], [4.394, 7.665, 16.708], [2.592, 5.656, 22.439], [9.597, 9.529, 20.982], [7.843, 1.692, 22.077], [2.537, 4.678, 18.862], [7.843, 6.941, 22.074], [9.763, 3.274, 17.054], [6.302, 6.963, 18.297], [0.473, 10.112, 16.524], [4.344, 1.694, 22.071], [4.343, 3.16, 20.682], [2.621, 3.596, 17.126], [6.025, 4.51, 18.836], [9.594, 8.094, 22.509], [9.356, 6.966, 18.128], [7.869, 0.423, 18.428], [6.092, 8.096, 22.496], [4.379, 6.118, 18.356], [4.344, 6.946, 22.066], [2.596, 0.565, 13.938], [6.092, 2.846, 22.506], [6.168, 6.957, 14.066], [0.84, 3.157, 20.681], [9.592, 5.652, 22.445], [7.85, 8.406, 20.684], [6.338, 8.502, 16.948], [9.59, 4.276, 20.974], [9.591, 2.844, 22.502], [2.671, 7.17, 18.521], [9.613, 4.538, 18.886], [7.858, 5.605, 18.388], [2.591, 4.277, 20.974], [9.659, 9.66, 18.85], [2.598, 8.095, 22.496], [9.594, 8.426, 16.634], [9.598, 0.404, 22.453], [5.79, 3.284, 17.09], [9.416, 1.714, 18.308], [2.592, 2.845, 22.501], [2.597, 9.528, 20.97], [7.85, 0.43, 20.496], [4.346, 5.681, 20.489], [2.506, 9.877, 18.739], [0.843, 1.692, 22.073], [2.599, 0.404, 22.438], [5.088, 9.54, 13.572], [2.963, 0.216, 16.408], [6.168, 9.63, 18.814], [1.242, 1.271, 15.28], [6.094, 4.277, 20.976], [7.841, 3.153, 20.682], [0.841, 6.943, 22.073], [4.999, 2.512, 15.414], [4.3, 4.816, 16.819], [7.842, 5.68, 20.492], [0.691, 0.438, 18.393], [7.817, 4.13, 16.913], [1.222, 2.129, 17.439], [0.84, 0.434, 20.492], [8.027, 9.776, 16.832], [6.101, 9.529, 20.971], [2.6, 8.649, 16.894], [6.429, 1.68, 18.018], [2.329, 3.011, 15.206], [5.884, 5.469, 12.672], [7.889, 7.479, 15.939], [2.599, 3.298, 11.186], [1.308, 6.284, 13.543], [3.924, 3.524, 13.973], [4.291, 7.494, 13.827], [0.779, 4.71, 16.901], [10.138, 8.095, 14.585], [4.439, 0.527, 14.942], [3.178, 2.555, 12.419], [6.406, 5.118, 10.596], [2.006, 4.656, 11.508], [2.168, 1.498, 12.821], [8.073, 7.459, 13.835], [4.19, 5.422, 13.778], [7.691, 9.156, 13.009], [4.468, 0.501, 18.187]]}, "run_times": ["melt and quench of 2 cells with the learned potential PET-MAD, 64 runs (163 atoms): 2,626 to 5,977 s each on 4 vCPUs (AMD EPYC, Intel Xeon).", "r²SCAN relaxation, 128 runs (163 atoms): 97 to 1,027 s each on 16 vCPUs (AMD EPYC, Intel Xeon).", "HSE06 single point, 4 runs (163 atoms): 608 to 987 s each on 16 vCPUs (AMD EPYC, Intel Xeon)."]}